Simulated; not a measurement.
{"formula": "Co8Sn", "space_group": "I4/mmm", "property": "magnetic moments under pressure", "method": {"name": "r²SCAN, from cells of slightly less and more volume with the shape and atoms relaxed, at 0 K", "program": "dft", "known_error": "In our tests of r²SCAN on three strongly magnetic metals, the net moment's fall with pressure was within 12% of the measured one in two of them, but three times too small in YFe₂, and in 29 crystals whose d ln m/d ln V was 1 or more, another meta-GGA found no magnetic order in half, and typically differed by a factor of two in the rest."}, "notes": ["The values leave out spin–orbit coupling.", "The remaining notes are on the crystal's structure and ground state.", "r²SCAN puts the magnetic metals Cr, Fe and Co too low in energy beside many of their compounds, so one that has been made can seem unstable, most of all where that element is among its competing phases. r²SCAN puts grey tin, the reference for Sn, about 0.1 eV per atom too far below white tin, the metal (against the real difference in Mehl et al., arXiv:2010.07168). So a metal's formation energy can be about 0.1 eV too high for each Sn atom, as our fit to measured intermetallics also finds, with a wide scatter. That changes its energy above the hull only where elemental Sn is a competing phase.", "r²SCAN can give a metal moments that are too large, or that the real one lacks, and can choose the wrong order."], "structure": {"cell": {"a": 7.672, "c": 3.625}, "sites": [["Co", "8h", 0.3213, 0.3213, 0], ["Co", "8i", 0.3448, 0, 0], ["Sn", "2a", 0, 0, 0]], "relaxed_in": "r²SCAN", "starting_structure": "a calculated one from the Alexandria database"}, "values": {"log_moment_slope_with_log_volume": 0.42, "hydrostatic_bulk_modulus_GPa": 181}, "ground_state": {"method": "r²SCAN", "program": "dft", "energy_above_hull_meV_per_atom": 96, "magnetic_order": "ferromagnetic"}, "notes_on_the_results": {"notes": ["With 2% less and more volume (steps of 0.02 in ln V), and the shape and atoms relaxed, in the same magnetic order, the pressure changes by +3.74 and −3.48 GPa, which is a bulk modulus of 181 GPa. Each 1% of volume changes a by 0.33% and c by 0.33%.", "The integral of the spin density's size, which is 1.80 μB per atom, changes by −0.91% when squeezed and by +0.78% when stretched, so d ln m/d ln V is 0.42. The net moment changes by −0.129 and +0.099 μB per formula unit."]}, "run_times": {"this_property": ["r²SCAN relaxation in a fixed cell, 7 runs (9 atoms, 1,029 k-points, spin-polarised): from 17 s (1 step) to 26 s (2 steps) on 16 vCPUs (AMD EPYC), summing to 2.6 min."]}}